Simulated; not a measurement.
{"subject": "Segregation of F to the coincidence interface of Ru(0001) with TiN(001)", "series": ["Guests at the coincidence interface of Ru(0001) with TiN(001), in which the guest changes", "F at the interfaces of Ru (hcp), in which the other material or the faces that meet changes"], "method": "Plane-wave PAW r²SCAN, at a cutoff of 570 eV, with no spin–orbit coupling, zero-point energy or entropy. The periodic cell has 184 sites and one guest for every 1.01 nm² of the interface, 9.8 Å from its images. Its size is fixed, and its second interface, whose atoms are held, is 12.9 Å away across the Ru. The learned potential PET-MAD proposed forms at the interface from 112 starts. r²SCAN relaxed 8 of those forms, mostly the likeliest to be lowest. The perfect crystal, in a cell of 96 sites, was searched likewise. The starts had the guest both on sites and in holes, and an atom that it replaces goes to the perfect crystal. A guest beside a vacancy wasn't tried, and a large one may lie lower there. Nor was it tried on the sites of the TiN or inside that, where it may lie lower. Relaxations ran to 0.015 eV/Å, looser than the program's default, on 4 k-points with a Gaussian smearing of 0.25 eV. Each energy is a single point on 26 k-points, at a smearing of 0.15 eV, with a search for lower electronic states, extrapolated to no smearing. In those the program solves a few k-points and interpolates to the rest, which isn't its default, and the search's trials take a coarser mesh. The other cells' meshes are about as dense. The other methods are such single points on r²SCAN's lowest structures, scaled to their own volume of Ru: PBEsol (510 eV, lengths × 0.9954) and RPBE (510 eV, lengths × 1.0116). Neighbours are an element's atoms up to 1.25 times as far as its nearest. A segregation energy is a form's energy less that of the guest's lowest form in the perfect crystal, so a negative one means that the interface binds it. Whether the guest would dissolve or precipitate isn't tested.", "known_errors": "In our tests on 6 cases at interfaces, twice the area moved the lowest segregation energy by 0.04 eV on average (8% of the mean size, and at most 0.11 eV), and the change in the work of separation by 0.07 eV on average (8% of the mean size, and at most 0.18 eV). Harder searches on other potentials found a form over 0.05 eV lower, in the bulk or at the interface, in none of 20 random cases, and on the faces in 4 of 20. None of those tests had a compound wire or SiO2. ", "lab_check": "Too few measurements could be compared to pass or fail our segregation energies at interfaces. Against the only one, a loosely measured enthalpy at Al's interface with Al₂O₃, r²SCAN bound the guest too weakly, by 57% of the measured size.", "clean_interface": {"method": "r²SCAN", "surface_cells_of_wire_and_partner": [16, 11], "angle_between_their_shortest_lattice_vectors_deg": 4.3, "wire_strain_percent": 0, "partner_principal_strains_percent": [3.1, -0.2], "wire_thickness_A": 12.9, "partner_thickness_A": 8.6, "wire_atoms_in_a_full_layer": 16, "wire_atoms_added_at_the_interface": 0, "wires_outer_layers": [{"atoms": 16, "spacing_from_the_partners_first_layer_A": 2.24}], "pairs_across_the_interface": {"Ru-N": {"shortest_A": 2.16, "within_2.6_A": {"pairs_per_nm2": 9.9, "mean_A": 2.26}}, "Ru-Ti": {"shortest_A": 2.44, "within_3.67_A": {"pairs_per_nm2": 48.4, "mean_A": 3.01}}}, "work_of_separation_J_m2": 2.11, "work_of_parting_one_layer_within_the_wire_J_m2": 4.99, "found_by": "learned potentials' searches over translations and the number of the wire's atoms, with the lowest forms relaxed in r²SCAN. The orientation and termination were chosen, and the interface was kept sharp."}, "in_the_perfect_crystal": [{"form": "in place of Ru", "r²SCAN": {"site_without_the_guest": {"neighbours": "12 Ru at a mean 2.67 Å", "Voronoi_volume_A3": 13.5}, "guest_off_that_site_A": 0.73, "guest_to_neighbours_A": {"Ru": [2.14, 2.15, 2.15]}, "guest_Voronoi_volume_A3": 13.5, "largest_move_of_the_host_A": 0.06, "guest_Bader_charge_e": -0.68}}, {"form": "interstitial", "r²SCAN": {"nearest_site_of_the_clean_cell_A": 1.68, "guest_to_neighbours_A": {"Ru": [1.99, 1.99, 1.99, 2.32, 2.32, 2.32]}, "guest_Voronoi_volume_A3": 9.9, "largest_move_of_the_host_A": 0.3, "guest_Bader_charge_e": -0.73, "above_the_lowest_eV": 1.62}}], "at_the_interface": [{"form": "in place of Ru, 0.8 Å from the plane", "such_places_per_nm2": 0.99, "r²SCAN": {"site_without_the_guest": {"neighbours": "1 Ti at a mean 2.44 Å, 9 Ru at a mean 2.61 Å and 4 N at a mean 3.31 Å", "Voronoi_volume_A3": 13.2}, "guest_off_that_site_A": 0.72, "guest_to_neighbours_A": {"Ti": [1.94], "Ru": [2.53, 2.55, 2.66, 2.74, 2.87, 2.94, 2.96, 3.07, 3.15]}, "guest_Voronoi_volume_A3": 13.8, "largest_move_of_the_host_A": 0.17, "guest_Bader_charge_e": -0.78, "segregation_energy_eV": -3.63}}, {"form": "in place of Ru, 0.8 Å from the plane", "such_places_per_nm2": 0.99, "r²SCAN": {"site_without_the_guest": {"neighbours": "1 Ti at a mean 2.45 Å, 9 Ru at a mean 2.61 Å and 4 N at a mean 3.31 Å", "Voronoi_volume_A3": 13.2}, "guest_off_that_site_A": 0.74, "guest_to_neighbours_A": {"Ti": [1.94], "Ru": [2.44, 2.5, 2.7, 2.85, 2.87, 2.88, 2.95], "N": [2.67, 2.83, 2.85, 3.03]}, "guest_Voronoi_volume_A3": 13.7, "largest_move_of_the_host_A": 0.16, "guest_Bader_charge_e": -0.78, "segregation_energy_eV": -3.56}}, {"form": "in place of Ru, 0.8 Å from the plane", "such_places_per_nm2": 0.99, "r²SCAN": {"site_without_the_guest": {"neighbours": "9 Ru at a mean 2.63 Å, 1 Ti at a mean 2.51 Å and 3 N at a mean 3.18 Å", "Voronoi_volume_A3": 13.4}, "guest_off_that_site_A": 0.82, "guest_to_neighbours_A": {"Ti": [1.95], "Ru": [2.39, 2.47, 2.66, 2.84, 2.85, 2.94, 2.97]}, "guest_Voronoi_volume_A3": 13.7, "largest_move_of_the_host_A": 0.22, "guest_Bader_charge_e": -0.77, "segregation_energy_eV": -3.39}}, {"form": "in place of Ru, 0.8 Å from the plane", "such_places_per_nm2": 0.99, "r²SCAN": {"site_without_the_guest": {"neighbours": "1 Ti at a mean 2.52 Å, 9 Ru at a mean 2.63 Å and 3 N at a mean 3.14 Å", "Voronoi_volume_A3": 13.4}, "guest_off_that_site_A": 0.79, "guest_to_neighbours_A": {"Ti": [1.94], "Ru": [2.37, 2.58, 2.63, 2.79, 2.83, 2.92]}, "guest_Voronoi_volume_A3": 13.6, "largest_move_of_the_host_A": 0.27, "guest_Bader_charge_e": -0.77, "segregation_energy_eV": -3.21}}, {"form": "in place of Ru, 0.5 Å from the plane", "such_places_per_nm2": 0.99, "r²SCAN": {"site_without_the_guest": {"neighbours": "9 Ru at a mean 2.69 Å, 2 N at a mean 2.80 Å and 2 Ti at a mean 2.73 Å", "Voronoi_volume_A3": 13.6}, "guest_off_that_site_A": 0.63, "guest_to_neighbours_A": {"Ti": [2.1, 2.1], "N": [2.37, 2.43], "Ru": [2.51, 2.7, 2.89, 2.89, 2.95, 2.99, 3.04, 3.09, 3.11]}, "guest_Voronoi_volume_A3": 13.0, "largest_move_of_the_host_A": 0.15, "guest_Bader_charge_e": -0.77, "segregation_energy_eV": -3.05}}, {"form": "in place of Ru, 0.5 Å from the plane", "such_places_per_nm2": 0.99, "r²SCAN": {"site_without_the_guest": {"neighbours": "9 Ru at a mean 2.69 Å, 2 N at a mean 2.80 Å and 2 Ti at a mean 2.72 Å", "Voronoi_volume_A3": 13.6}, "guest_off_that_site_A": 0.63, "guest_to_neighbours_A": {"Ti": [2.08, 2.12], "N": [2.38, 2.43], "Ru": [2.58, 2.71, 2.84, 2.88, 2.98, 2.99, 3.04, 3.1, 3.11]}, "guest_Voronoi_volume_A3": 13.1, "largest_move_of_the_host_A": 0.14, "guest_Bader_charge_e": -0.77, "segregation_energy_eV": -3.03}}, {"form": "in place of Ru, 4.0 Å from the plane (the tightest site)", "such_places_per_nm2": 0.99, "r²SCAN": {"site_without_the_guest": {"neighbours": "12 Ru at a mean 2.65 Å", "Voronoi_volume_A3": 13.1}, "guest_off_that_site_A": 0.61, "guest_to_neighbours_A": {"Ru": [2.14, 2.17, 2.17]}, "guest_Voronoi_volume_A3": 12.9, "largest_move_of_the_host_A": 0.25, "guest_Bader_charge_e": -0.69, "segregation_energy_eV": -1.2}}], "lowest_form": {"segregation_energy_eV": {"r²SCAN": -3.63, "PBEsol": -3.58, "RPBE": -3.46}, "agreement": "The methods agree on the sign. In r²SCAN, PBEsol and RPBE the interface binds the guest. They span 0.17 eV, or 5% of the largest."}, "cohesion": {"method": "The cell is parted between its two materials by 13 Å of vacuum, with a dipole correction, and relaxed. The change in the work of separation is the guest's energy on the faces less that in its lowest form at the interface (Rice and Wang's measure), so a positive one strengthens it and a negative one embrittles it. This is ideal brittle parting, with no plasticity, and it matters only as far as the guest gathers there. r²SCAN relaxed 5 of the potential's forms on the faces. The two materials stay joined at the cell's second interface.", "lab_check": "This sort missed its lab check, of the sign of a guest's effect on adhesion. With the guest in the lowest form that counted on either face, r²SCAN (in some cases r²SCAN+rVV10) had the right sign in 12 of 13 cases where it lowers a measured adhesion, and in 6 of 11 where it raises one (3 of 11 before we found values on oxides' faces unsound, and stopped counting them). With the guest kept on the wire's face those were 9 of 13 and 9 of 11. Most of the measurements are loose, and a bare face can be far more reactive than a real one.", "with_the_guest_on_the_face_of_the_wire": {"form": "added, 1.6 Å beyond the outermost plane of the face of Ru", "r²SCAN": {"guest_to_neighbours_A": {"Ru": [2.24, 2.26, 2.27]}, "largest_move_of_the_host_A": 0.05, "guest_Bader_charge_e": -0.68, "change_in_work_function_eV": 0.14, "segregation_energy_eV": -5.05}, "change_in_work_of_separation_eV_per_guest": {"r²SCAN": -1.42, "PBEsol": -1.7, "RPBE": -1.5}, "at_this_coverage": {"r²SCAN": {"J_m2": -0.22, "percent_of_the_clean_work": -10.6}}, "agreement": "The methods agree on the sign. In r²SCAN, PBEsol and RPBE it lowers the work of this parting, which isn't the easiest. They span 0.28 eV, or 16% of the largest."}, "with_the_guest_on_the_face_of_the_other_material": {"form": "added, 1.9 Å beyond the outermost plane of the face of TiN", "r²SCAN": {"guest_to_neighbours_A": {"Ti": [1.82]}, "largest_move_of_the_host_A": 0.29, "guest_Bader_charge_e": -0.7, "change_in_work_function_eV": 0.66, "segregation_energy_eV": -6.32}, "change_in_work_of_separation_eV_per_guest": {"r²SCAN": -2.69, "PBEsol": -2.76, "RPBE": -2.78}, "at_this_coverage": {"r²SCAN": {"J_m2": -0.43, "percent_of_the_clean_work": -20.2}}, "agreement": "The methods agree on the sign. In r²SCAN, PBEsol and RPBE it lowers the work of separation of the interface. They span 0.09 eV, or 3% of the largest."}}, "structure": {"about": "The lowest form at the interface, relaxed in r²SCAN, in Å, from the guest outwards. The interface is normal to z.", "cell": [[-2.704, 9.368, 0.0], [-10.817, 0.0, 0.0], [-0.429, -0.502, 21.452]], "atoms": "F 0.00 0.00 0.00; Ti 0.18 -0.03 1.93; Ru -2.52 -0.04 -0.23; Ru -1.01 2.27 -0.57; Ru -0.98 -2.46 -0.28; N -1.95 0.35 1.88; Ru 1.55 2.23 -0.37; N 0.56 2.09 1.79; N -0.25 -2.16 1.83; Ru -1.03 -0.89 -2.53; Ru 2.92 -0.18 -0.29; N 2.27 -0.44 1.83; Ru 0.32 1.40 -2.59; Ru 1.68 -2.49 -0.63; Ru 1.64 -0.86 -2.55; Ti -2.33 -1.74 1.91; Ti -1.64 2.54 1.85; Ti 2.65 1.63 1.88; Ti 1.95 -2.61 1.80; Ru -2.42 1.44 -2.46; N 0.16 -0.03 3.95; Ru 2.98 1.43 -2.42; Ru 0.28 -3.24 -2.56; Ru -3.70 -2.38 -0.40; Ru -3.74 2.35 -0.20; Ti -1.95 0.39 3.98; Ti 0.52 2.10 3.95; Ti -0.21 -2.16 3.96; Ti -4.04 0.76 1.93; Ru -3.76 -0.87 -2.46; Ti 2.26 -0.48 3.97; Ti 0.95 4.16 1.84; Ru 0.25 4.60 -0.55; Ru 0.30 -0.13 -4.65; Ru -2.40 -3.21 -2.44; Ti -0.62 -4.25 1.88; Ru -1.05 3.78 -2.61; Ru 1.67 3.79 -2.48; Ti 4.38 -0.84 1.89; Ru 4.38 2.10 -0.26; N -2.30 -1.74 4.01; N -1.57 2.52 3.96; N -4.39 -1.31 1.99; Ru 4.34 -2.54 -0.21; N -3.67 2.88 1.91; N 2.61 1.68 3.97; N 1.88 -2.58 3.93; Ru 4.35 -0.91 -2.46; Ru -5.08 -0.11 -0.42; N -2.66 -3.92 1.90; Ru -2.30 4.57 -0.42; Ru 3.05 -3.24 -2.58; Ru -2.40 -0.12 -4.59; Ru -2.37 -4.63 -0.25; N 4.69 1.30 1.90; N 2.99 3.88 1.90; Ru -1.04 2.21 -4.66; N 1.47 -4.73 1.84; Ru -1.06 -2.45 -4.60; N 4.00 -2.96 1.88; Ru 3.00 4.42 -0.23; Ru 1.66 2.22 -4.64; Ru 3.01 -0.11 -4.62; Ru 1.66 -2.46 -4.66; N -4.03 0.82 4.01; Ru -5.11 1.46 -2.42; N 0.89 4.23 3.94; N -0.58 -4.29 3.97; Ru -3.77 3.81 -2.43; N 4.34 -0.87 3.99; Ti 0.16 0.00 6.02; Ti -4.39 -1.31 4.04; Ti -3.66 2.93 4.00; Ti -2.68 -3.88 4.01; Ru 4.37 3.77 -2.38; Ti 2.98 3.83 3.99; Ti 4.70 1.28 4.01; Ti 1.50 -4.70 3.95; Ru -3.76 2.23 -4.57; Ti 3.97 -3.01 3.97; N -1.94 0.41 6.10; Ru -3.77 -2.47 -4.60; N 0.52 2.11 6.07; N -0.21 -2.15 6.07; N 2.24 -0.46 6.08; Ru 0.32 4.56 -4.67; Ru 4.35 2.23 -4.58; Ti -1.57 2.56 6.07; Ti -2.31 -1.75 6.13; Ru 4.38 -2.45 -4.61; Ti 2.61 1.65 6.08; Ti 1.88 -2.59 6.05; Ru -5.12 -0.11 -4.60; Ru -1.04 -0.91 -6.77; Ru -2.41 4.56 -4.63; Ti -5.76 3.38 1.91; Ru 0.32 1.44 -6.80; Ru 5.71 -3.27 -2.44; Ru 1.67 -0.90 -6.78; Ru 3.02 4.56 -4.59; Ti 6.06 -3.38 1.89; Ru -2.40 1.44 -6.73; Ti -4.02 0.81 6.12; Ti 0.89 4.20 6.05; Ti -0.59 -4.27 6.09; Ru 0.31 -3.26 -6.76; Ti 4.32 -0.88 6.10; Ru 2.99 1.44 -6.77; N -4.39 -1.31 6.15; N -3.66 2.96 6.12; N -2.68 -3.86 6.14; Ru -3.76 -0.90 -6.70; N -5.75 3.38 4.00; N 2.98 3.80 6.10; Ru -2.40 -3.24 -6.70; N 1.51 -4.70 6.06; N 4.71 1.25 6.12; Ru -1.04 3.77 -6.80; N 3.96 -3.02 6.08; Ru 1.66 3.77 -6.80; N 6.06 -3.43 4.00; Ru 4.33 -0.92 -6.77; Ru 3.01 -3.25 -6.79; N 0.15 0.04 8.17; Ru -5.12 4.56 -4.58; Ti -1.89 0.39 8.18; Ti -0.17 -2.11 8.16; Ti 0.53 2.10 8.16; Ti 2.24 -0.50 8.17; Ru -5.12 1.44 -6.71; Ru -3.75 3.79 -6.71; N -2.25 -1.70 8.22; N -1.56 2.61 8.17; N 2.60 1.60 8.16; N 1.87 -2.57 8.13; Ru 4.34 3.76 -6.73; Ru 0.31 -0.16 -8.94; Ti -5.75 3.39 6.11; Ru -2.38 -0.11 -8.82; N -3.99 0.83 8.24; N 0.90 4.17 8.17; N -0.55 -4.23 8.19; Ru -1.02 -2.46 -8.84; Ti 6.06 -3.41 6.13; Ru -1.03 2.18 -8.97; N 4.30 -0.93 8.19; Ru 1.65 -2.49 -8.93; Ru 5.68 -3.27 -6.76; Ru 1.65 2.24 -9.01; Ti -3.59 2.89 8.23; Ru 3.01 -0.10 -8.96; Ti -4.47 -1.25 8.28; Ti 1.51 -4.65 8.14; Ti 2.93 3.84 8.19; Ti -2.61 -3.91 8.28; Ti 4.64 1.32 8.22; Ti 3.92 -3.04 8.18; Ru -3.75 2.22 -8.77; Ru -3.79 -2.48 -8.76; Ru 0.30 4.55 -8.98; Ru 4.34 2.21 -8.90; Ru -5.13 -0.13 -8.81; Ru 4.36 -2.46 -8.92; Ru -2.37 4.55 -8.89; Ru -0.15 0.79 10.32; Ru 3.02 4.55 -8.94; Ru -1.58 -1.48 10.31; N -5.79 3.36 8.25; Ru 1.18 -1.49 10.46; Ru 2.58 1.07 10.28; N 6.00 -3.46 8.22; Ru -1.50 3.17 10.29; Ru -2.92 0.89 10.48; Ru 1.19 3.41 10.32; Ru -0.17 -3.82 10.28; Ru 3.97 -1.33 10.29; Ru -5.12 4.56 -8.76; Ru 2.51 -3.75 10.46; Ru -4.18 -1.43 10.70; Ru 4.08 3.29 10.43; Ru -2.85 -3.75 10.70; Ru -4.21 3.26 10.64; Ru -5.48 0.92 10.61; Ru 5.40 -3.71 10.33"}, "run_times": ["relaxations with the learned potential PET-MAD, which propose the guest's sites, 4 runs (96 to 184 atoms): 73 to 832 s each on 16 vCPUs (AMD EPYC).", "r²SCAN relaxation, 6 runs (96 to 97 atoms): 98 to 581 s each on 8 vCPUs (AMD EPYC).", "r²SCAN single point, with a search for lower electronic states, in the DFT code, 3 runs (96 to 97 atoms): 32 to 35 s each on one H200.", "PBEsol stresses of the perfect crystal, for its lattice, in the DFT code (2 atoms): 13 s on 16 vCPUs (AMD EPYC).", "PBEsol single point, with a search for lower electronic states, in the DFT code, 2 runs (96 atoms): 569 to 677 s each on 8 vCPUs (AMD EPYC).", "RPBE stresses of the perfect crystal, for its lattice, in the DFT code (2 atoms): 13 s on 16 vCPUs (AMD EPYC).", "RPBE single point, with a search for lower electronic states, in the DFT code, 2 runs (96 atoms): 547 to 587 s each on 8 vCPUs (AMD EPYC).", "r²SCAN relaxation, 10 runs (184 to 185 atoms): 292 to 892 s each on 16 vCPUs (AMD EPYC, AMD EPYC 9755, Intel Xeon).", "r²SCAN single point, with a search for lower electronic states, in the DFT code (184 atoms): 2,903 s on 16 vCPUs (Intel Xeon).", "r²SCAN relaxation, 8 runs (184 to 185 atoms): 21 to 33 s each on one H100.", "r²SCAN single point, with a search for lower electronic states, in the DFT code, 11 runs (184 to 185 atoms): 55 to 105 s each on one H100.", "PBEsol single point, with a search for lower electronic states, in the DFT code, 6 runs (184 to 185 atoms): 30 to 44 s each on one H100.", "RPBE single point, with a search for lower electronic states, in the DFT code, 6 runs (184 to 185 atoms): 32 to 47 s each on one H100."]}